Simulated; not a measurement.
{"formula": "ScSe", "space_group": "P6_3/mmc", "property": "electric field gradients and quadrupole couplings", "method": {"name": "r²SCAN", "program": "dft", "known_error": "In our tests on 74 crystals, none a known magnet or with a U, 83 quadrupole couplings lay typically 10% from the measured ones, but small ones can be far off, and in four salts with nearly degenerate d orbitals Fe's Mössbauer splittings were mostly 1.6 to 3 times too large."}, "notes": ["The gradients are for atoms at rest. Vzz is the tensor's principal value of largest size. A coupling is the size of eQVzz/h, for the isotope's tabulated quadrupole moment Q (Stone, IAEA, INDC(NDS)-0833, 2021).", "The gradients are those of the magnetic state, whose order, uneven filling of the orbitals or slight distortion can give a site a gradient or an asymmetry that the structure's symmetry forbids. Where it makes a site's atoms differ, the largest is given. An NQR line leaves out the hyperfine field of that order, which would split it."], "caution": "Some of these results are doubtful; see the notes after them.", "values": {"sites": {"Sc": {"Vzz_1e21_V_per_m2": 0.26, "asymmetry": 0.0, "Vzz_axis": "along c", "isotope": "45Sc", "quadrupole_coupling_size_MHz": 1.38, "highest_NQR_line_MHz": 0.296}, "Se": {"Vzz_1e21_V_per_m2": -0.18, "asymmetry": 0.0}}}, "structure": {"cell": {"a": 3.718, "c": 6.914}, "sites": [["Sc", "2c", "1/3", "2/3", 0.25], ["Se", "2a", 0, 0, 0]], "relaxed_in": "r²SCAN", "starting_structure": "a calculated one from the Alexandria database"}, "ground_state": {"method": "r²SCAN", "program": "dft", "energy_above_hull_meV_per_atom": 103, "magnetic_order": "antiferromagnetic"}, "notes_on_the_results": {"notes": ["At Se, a coarser mesh of k-points may change the gradient by up to a quarter, or by 0.04 × 10²¹ V/m² where it is small.", "The remaining notes are on the crystal's structure and ground state.", "The crystal lies 103 meV per atom above another structure of this formula, one built by analogy with a form of ScTe, in space group P6_3/mmc too but with its atoms arranged differently.", "Another structure of this formula, a measured one (COD 1537916) in space group Fm-3m, lies 70 meV per atom below the crystal.", "Only some starts reach its moments, and DFT often gives such a metal moments that the real one lacks, so this one's may not be real."]}, "run_times": {"this_property": ["r²SCAN single point with electric field gradients, 2 runs (4 atoms, spin-polarised): 45 s (5,808 k-points) and 83 s (14,400 k-points) on 16 vCPUs (AMD EPYC)."]}}